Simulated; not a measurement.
{"formula": "Bi2Se3", "space_group": "C2/m", "property": "point defect", "of": {"defect": "As on Se's site", "site": ["Se", "4i", 0.1705, 0, 0.1391]}, "method": {"name": "HSE06 supercell at one k-point, with the atoms held where r²SCAN+rVV10 left them after a search in PBEsol, and corrected for its size", "program": "VASP 6.6.1, with our DFT code for the band gap and the permittivities, our DFT code for the step to the valence-band top, and pydefect 0.10.1 for the correction", "known_error": "Only two deep acceptors' levels were checked, which were 0.06 and 0.13 eV deeper than measured. Any check of this hybrid's levels against measurement, here or in the notes, used r²SCAN's step from the supercell's highest filled level to the valence-band top. None was repeated with the hybrid's own step, which is used here. That step is calculated in our DFT code, and is taken to be the same in VASP."}, "notes": ["Charges from +1 to −1 were calculated, in a supercell of 50 atoms whose images lie 9.6 Å apart. There, at one mean-value k-point, away from Γ, VASP relaxed nine defect structures with PBEsol, and then, with r²SCAN+rVV10, the best at each charge that the defect held. A relaxation stops, often at its first step in the second functional, once it is predicted to gain under 4 meV more in the first or 8 meV in the second, and that gain is counted. One that runs out of steps may have up to 50 meV left. The size correction (after Kumagai and Oba) uses a static permittivity of 14 to 81 by axis. Of three sites it is on the one that is lowest at a charge of −1, by 0.06 and 0.19 eV in PBEsol. Its other charges were started only there, and on another site its levels may differ.", "Only the nearest neighbours are listed, so longer bonds may be left out.", "The remaining notes are on the crystal's structure and ground state.", "The ground state's two gaps alone don't show whether spin–orbit coupling has inverted the bands.", "Without spin–orbit coupling, the gap in r²SCAN+rVV10 of a compound of Pb, Bi or Po can be far wider than the real one, as it is in PbTe and Bi₂Te₃.", "With spin–orbit coupling a gap in r²SCAN+rVV10 is usually too narrow, unless the bands are inverted, so it needn't be nearer the real one than the gap without."], "caution": "Some of these results are doubtful; see the notes after them.", "values": {"host_band_gap_eV": 0.84, "stable_charges": [1, -1], "transition_levels": [{"charges": "+1/-1", "above_valence_band_eV": null, "below_conduction_band_eV": null}]}, "structure": {"cell": {"a": 14.923, "b": 4.044, "c": 9.557, "beta": 93.8}, "sites": [["Bi", "4i", 0.0217, 0, 0.2916], ["Bi", "4i", 0.2331, 0, 0.6989], ["Se", "4i", 0.1705, 0, 0.1391], ["Se", "4i", 0.3597, 0, 0.5049], ["Se", "4i", 0.4323, 0, 0.1439]], "relaxed_in": "r²SCAN+rVV10", "starting_structure": "a calculated one from the Materials Cloud three-dimensional crystals database, as copied in the data set Massive Atomic Diversity"}, "ground_state": {"method": "r²SCAN+rVV10", "program": "our DFT code", "energy_above_hull_meV_per_atom": 62, "magnetic_order": "none"}, "notes_on_the_results": {"notes": ["VASP then ran HSE06 on three of the defect's structures and on the perfect cell, with the atoms held. Those are the states that were stable in r²SCAN or might become so, and the hybrid hasn't tested any other charge. The valence-band top is the perfect cell's highest level, moved by HSE06's own step from its k-point to the true top, and the gap of 0.8 eV is HSE06's by our DFT code. These values leave out spin–orbit coupling, which narrows the ground state's gap by 0.23 eV. The step from the perfect cell's highest filled level to the valence-band top is 0.09 eV, by two HSE06 runs in our DFT code on r²SCAN+rVV10's structures: the perfect supercell at its one k-point, and the crystal's own cell on a k-mesh. Having only one k-point shifts that level, usually downwards through the exact exchange, and counting the step from it cancels that error.", "As the Fermi level rises through the gap, the defect's charge goes from +1 to −1.", "At a charge of −1, it has 3 Bi at 2.74 to 2.79 Å, where Se had 3 Bi at 2.74 to 2.87 Å. At a charge of +1, it has 3 Bi at 2.76 Å, where Se had 3 Bi at 2.74 to 2.87 Å.", "At a charge of +1 at least one starting structure didn't settle, or rearranged the whole cell, and is left out.", "At one or more charges, the potentials at the distant atoms, on which the correction for the supercell's size is aligned, disagree among themselves. So that correction is unusually uncertain there, and the values that it's likeliest to spoil aren't given.", "With two or more holes, this defect may have a lower structure than the search found, since the atoms around it can then bond or move in more ways than were tried. So the values that this is likeliest to change aren't given, and the others are for the structures that were found.", "The remaining notes are on the crystal's structure and ground state.", "The crystal lies 62 meV per atom above another structure of this formula, a measured one (COD 9011965) in space group R-3m."]}, "run_times": {"this_property": ["Our DFT code, r²SCAN single point, 2 runs (10 atoms): 9 s (40 k-points) and 14 s (144 k-points) on 4 vCPUs (AMD EPYC).", "Our DFT code, r²SCAN single point with band energies (10 atoms, 96 k-points, bands at 140 k-points): 14 s on 16 vCPUs (AMD EPYC).", "Our DFT code, r²SCAN single point with band energies, 5 runs (10 atoms): from 15 s (81 k-points, bands at 4 k-points) to 21 s (96 k-points, bands at 39 k-points) on 4 vCPUs (AMD EPYC), summing to 87 s.", "Our DFT code, HSE06 single point with band energies (10 atoms, 60 k-points, bands at 6 k-points): 3.0 min on 16 vCPUs (AMD EPYC).", "Our DFT code, r²SCAN DFPT Γ-point phonons, permittivity and Born charges with their ground state (10 atoms, 144 k-points, further k-points of its own for the field's response): 2.1 min on 16 vCPUs (AMD EPYC).", "pydefect, finite-size charge corrections, 10 runs: 2 to 3 s each on 4 vCPUs, summing to 24 s.", "Our DFT code, HSE06 single point of the perfect supercell for the step to the valence-band top (50 atoms, 1 k-point): 3.1 min on 16 vCPUs (Intel Xeon).", "Our DFT code, HSE06 single point with band edges for the step to the valence-band top (10 atoms, 84 k-points): 5.7 min on 16 vCPUs (Intel Xeon).", "Its runs, timed or not, include those on the perfect crystal, and the semilocal search for the defect's structures."]}}